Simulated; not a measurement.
{"material": "amorphous Sc₀.₇La₀.₃O₁.₅ on GaN", "family": "amorphous insulators on GaN and silicon carbide", "design": {"channel": "GaN", "host": "Sc", "guest": "La", "share": 0.3, "nitrogen": 0}, "what": "one periodic stack of amorphous Sc₀.₇La₀.₃O₁.₅ and GaN(0001), with two interfaces", "formula": "Ga120La12Sc28H18N120O69", "method": "Quenched from the melt with the learned potential PET-MAD, and partly relaxed in r²SCAN with the channel's inner planes held. The barriers use this stack's line-up, HSE06 edges for the channel, and dielectric-dependent PBE0 edges for the vibrating glass. The channel is two mirrored halves, whose backs are capped with hydrogen and face each other across a gap.", "check_against_measurements": {"summary": "Barriers for holes were compared with 18 photoemission values from three groups, mostly of simple oxides on GaN. A change of insulator within one group's values was 0.63 eV off, against 1.03 eV for predicting no change, but among the metal oxides alone it was hardly better than predicting no change. Barriers for electrons failed the same check (1.6 eV off, no better than no change), and oxynitrides, the interface's own dipole and the other properties are unchecked.", "properties": {"barrier for holes": {"bar": "missed, with an error in a change of 0.63 eV, where 0.5 was allowed and predicting no change gives 1.03", "least_change_taken_as_resolved": "0.65 eV"}}, "failed": {"barrier for electrons": "an error in a change of 1.63 eV, against a bar of 0.50 and 1.60 for predicting no change"}}, "known_limit": "Against 12 measured cases on GaN and SiC, ten of this method's conduction edges were within about 0.8 eV, as often high as low. MgO's was about 3 eV too low, and that of an oxide of Al and Ti 1.5 eV too high. So a change in the barrier for electrons between insulators was no better than predicting none.", "caveats": ["By our own rule, a cell is partly crystallised if its cations' strongest Bragg peak is over half a perfect crystal's. Glassy ones have 0.15 to 0.4 of it, and some lie between.", "The hybrid's gaps of these glasses can miss those of real films by about 2 eV either way. Silica's is 9.9 eV against a measured 8.9 (Afanas'ev and Stesmans, 2000), and MgO's barriers on GaN are 2.3 eV for holes and 0.1 for electrons, against a measured 1.2 and 2.8 (Supardan and colleagues, 2019)."], "quench_ps": 13.8, "partly_crystallised": false, "strongest_bragg_peak_of_the_cations": 0.498, "barriers_ev": {"electrons": 1.331, "holes": 1.254}, "r2scan_gap_at_one_k_point_ev": 2.075, "largest_force_left_ev_angstrom": 0.092, "structure_from_learned_potential": {"lattice_angstrom": [[9.567, 5.524, 0.0], [-9.567, 5.524, 0.0], [0.0, 0.0, 44.893]], "sites_fractional": [["Ga", 0.9972, 0.5025, 0.6263], ["Ga", 0.1652, 0.8322, 0.6243], ["Ga", 0.9969, 0.0025, 0.6256], ["Ga", 0.1644, 0.3352, 0.6245], ["Ga", 0.3324, 0.6729, 0.6253], ["Ga", 0.3267, 0.1645, 0.6251], ["Ga", 0.4937, 0.4981, 0.6258], ["Ga", 0.66, 0.8284, 0.6256], ["Ga", 0.508, 0.0029, 0.6228], ["Ga", 0.6612, 0.3345, 0.6255], ["Ga", 0.8223, 0.6581, 0.6256], ["Ga", 0.8319, 0.1711, 0.6141], ["N", 0.1624, 0.6653, 0.6103], ["N", 0.3356, 0.0012, 0.6112], ["N", 0.1616, 0.1664, 0.6102], ["N", 0.33, 0.5025, 0.6111], ["N", 0.5005, 0.8334, 0.6094], ["N", 0.4939, 0.3317, 0.6108], ["N", 0.6611, 0.664, 0.6106], ["N", 0.8285, 0.9997, 0.6109], ["N", 0.6667, 0.1742, 0.6083], ["N", 0.8294, 0.4978, 0.6105], ["N", 0.9929, 0.8317, 0.6122], ["N", 1.0, 0.3379, 0.6097], ["Ga", 0.1664, 0.6664, 0.5672], ["Ga", 0.3333, 0.0003, 0.5674], ["Ga", 0.1663, 0.1667, 0.5671], ["Ga", 0.3339, 0.5011, 0.5676], ["Ga", 0.5, 0.8326, 0.5667], ["Ga", 0.4992, 0.3335, 0.5675], ["Ga", 0.6659, 0.6657, 0.5673], ["Ga", 0.8327, 0.9971, 0.5663], ["Ga", 0.6642, 0.168, 0.5651], ["Ga", 0.833, 0.4997, 0.5674], ["Ga", 0.9987, 0.8324, 0.5679], ["Ga", 0.0031, 0.3371, 0.5659], ["N", 0.0, 0.5, 0.5529], ["N", 0.1667, 0.8333, 0.5529], ["N", 0.0, 0.0, 0.5529], ["N", 0.1667, 0.3333, 0.5529], ["N", 0.3333, 0.6667, 0.5529], ["N", 0.3333, 0.1667, 0.5529], ["N", 0.5, 0.5, 0.5529], ["N", 0.6667, 0.8333, 0.5529], ["N", 0.5, 0.0, 0.5529], ["N", 0.6667, 0.3333, 0.5529], ["N", 0.8333, 0.6667, 0.5529], ["N", 0.8333, 0.1667, 0.5529], ["Ga", 0.0, 0.5, 0.5093], ["Ga", 0.1667, 0.8333, 0.5093], ["Ga", 0.0, 0.0, 0.5093], ["Ga", 0.1667, 0.3333, 0.5093], ["Ga", 0.3333, 0.6667, 0.5093], ["Ga", 0.3333, 0.1667, 0.5093], ["Ga", 0.5, 0.5, 0.5093], ["Ga", 0.6667, 0.8333, 0.5093], ["Ga", 0.5, 0.0, 0.5093], ["Ga", 0.6667, 0.3333, 0.5093], ["Ga", 0.8333, 0.6667, 0.5093], ["Ga", 0.8333, 0.1667, 0.5093], ["N", 0.1667, 0.6667, 0.495], ["N", 0.3333, 1.0, 0.495], ["N", 0.1667, 0.1667, 0.495], ["N", 0.3333, 0.5, 0.495], ["N", 0.5, 0.8333, 0.495], ["N", 0.5, 0.3333, 0.495], ["N", 0.6667, 0.6667, 0.495], ["N", 0.8333, 1.0, 0.495], ["N", 0.6667, 0.1667, 0.495], ["N", 0.8333, 0.5, 0.495], ["N", 0.0, 0.8333, 0.495], ["N", 1.0, 0.3333, 0.495], ["Ga", 0.1667, 0.6667, 0.4514], ["Ga", 0.3333, 1.0, 0.4514], ["Ga", 0.1667, 0.1667, 0.4514], ["Ga", 0.3333, 0.5, 0.4514], ["Ga", 0.5, 0.8333, 0.4514], ["Ga", 0.5, 0.3333, 0.4514], ["Ga", 0.6667, 0.6667, 0.4514], ["Ga", 0.8333, 1.0, 0.4514], ["Ga", 0.6667, 0.1667, 0.4514], ["Ga", 0.8333, 0.5, 0.4514], ["Ga", 0.0, 0.8333, 0.4514], ["Ga", 1.0, 0.3333, 0.4514], ["N", 0.0, 0.5, 0.4372], ["N", 0.1667, 0.8333, 0.4372], ["N", 0.0, 0.0, 0.4372], ["N", 0.1667, 0.3333, 0.4372], ["N", 0.3333, 0.6667, 0.4372], ["N", 0.3333, 0.1667, 0.4372], ["N", 0.5, 0.5, 0.4372], ["N", 0.6667, 0.8333, 0.4372], ["N", 0.5, 0.0, 0.4372], ["N", 0.6667, 0.3333, 0.4372], ["N", 0.8333, 0.6667, 0.4372], ["N", 0.8333, 0.1667, 0.4372], ["Ga", 0.0, 0.5, 0.3936], ["Ga", 0.1667, 0.8333, 0.3936], ["Ga", 0.0, 0.0, 0.3936], ["Ga", 0.1667, 0.3333, 0.3936], ["Ga", 0.3333, 0.6667, 0.3936], ["Ga", 0.3333, 0.1667, 0.3936], ["Ga", 0.5, 0.5, 0.3936], ["Ga", 0.6667, 0.8333, 0.3936], ["Ga", 0.5, 0.0, 0.3936], ["Ga", 0.6667, 0.3333, 0.3936], ["Ga", 0.8333, 0.6667, 0.3936], ["Ga", 0.8333, 0.1667, 0.3936], ["N", 0.1667, 0.6667, 0.3793], ["N", 0.3333, 1.0, 0.3793], ["N", 0.1667, 0.1667, 0.3793], ["N", 0.3333, 0.5, 0.3793], ["N", 0.5, 0.8333, 0.3793], ["N", 0.5, 0.3333, 0.3793], ["N", 0.6667, 0.6667, 0.3793], ["N", 0.8333, 1.0, 0.3793], ["N", 0.6667, 0.1667, 0.3793], ["N", 0.8333, 0.5, 0.3793], ["N", 0.0, 0.8333, 0.3793], ["N", 1.0, 0.3333, 0.3793], ["H", 0.3333, 1.0, 0.3566], ["H", 0.1667, 0.1667, 0.3566], ["H", 0.3333, 0.5, 0.3566], ["H", 0.5, 0.8333, 0.3566], ["H", 0.6667, 0.6667, 0.3566], ["H", 0.6667, 0.1667, 0.3566], ["H", 0.8333, 0.5, 0.3566], ["H", 0.0, 0.8333, 0.3566], ["H", 1.0, 0.3333, 0.3566], ["Ga", 0.0073, 0.4976, 0.0007], ["Ga", 0.1668, 0.8321, 0.9997], ["Ga", 0.0061, 0.999, 0.0002], ["Ga", 0.1673, 0.3255, 0.0007], ["Ga", 0.3414, 0.678, 0.0029], ["Ga", 0.34, 0.1658, 0.0001], ["Ga", 0.5012, 0.4981, 0.9987], ["Ga", 0.6715, 0.8331, 0.9996], ["Ga", 0.507, 0.0026, 0.0006], ["Ga", 0.6732, 0.3316, 0.9999], ["Ga", 0.8312, 0.6633, 0.9987], ["Ga", 0.8375, 0.1636, 0.9998], ["N", 0.1695, 0.6682, 0.0153], ["N", 0.3357, 0.9972, 0.0139], ["N", 0.1727, 0.1639, 0.0151], ["N", 0.3344, 0.5013, 0.0127], ["N", 0.5108, 0.8393, 0.0155], ["N", 0.5055, 0.3345, 0.0139], ["N", 0.6664, 0.6635, 0.0139], ["N", 0.8386, 0.9982, 0.0144], ["N", 0.6728, 0.1669, 0.0149], ["N", 0.8386, 0.5, 0.0136], ["N", 0.9991, 0.8291, 0.0137], ["N", 0.003, 0.3297, 0.0143], ["Ga", 0.1666, 0.6671, 0.0583], ["Ga", 0.3335, 0.9995, 0.0576], ["Ga", 0.1674, 0.166, 0.0581], ["Ga", 0.3338, 0.4999, 0.0573], ["Ga", 0.5024, 0.8349, 0.0585], ["Ga", 0.5009, 0.3337, 0.0575], ["Ga", 0.6667, 0.6663, 0.0574], ["Ga", 0.8339, 0.9998, 0.0576], ["Ga", 0.6677, 0.1669, 0.058], ["Ga", 0.8339, 0.5002, 0.0573], ["Ga", 0.9997, 0.8325, 0.0575], ["Ga", 0.0, 0.3326, 0.0579], ["N", 0.0, 0.5, 0.0721], ["N", 0.1667, 0.8333, 0.0721], ["N", 0.0, 0.0, 0.0721], ["N", 0.1667, 0.3333, 0.0721], ["N", 0.3333, 0.6667, 0.0721], ["N", 0.3333, 0.1667, 0.0721], ["N", 0.5, 0.5, 0.0721], ["N", 0.6667, 0.8333, 0.0721], ["N", 0.5, 0.0, 0.0721], ["N", 0.6667, 0.3333, 0.0721], ["N", 0.8333, 0.6667, 0.0721], ["N", 0.8333, 0.1667, 0.0721], ["Ga", 0.0, 0.5, 0.1157], ["Ga", 0.1667, 0.8333, 0.1157], ["Ga", 0.0, 0.0, 0.1157], ["Ga", 0.1667, 0.3333, 0.1157], ["Ga", 0.3333, 0.6667, 0.1157], ["Ga", 0.3333, 0.1667, 0.1157], ["Ga", 0.5, 0.5, 0.1157], ["Ga", 0.6667, 0.8333, 0.1157], ["Ga", 0.5, 0.0, 0.1157], ["Ga", 0.6667, 0.3333, 0.1157], ["Ga", 0.8333, 0.6667, 0.1157], ["Ga", 0.8333, 0.1667, 0.1157], ["N", 0.1667, 0.6667, 0.13], ["N", 0.3333, 1.0, 0.13], ["N", 0.1667, 0.1667, 0.13], ["N", 0.3333, 0.5, 0.13], ["N", 0.5, 0.8333, 0.13], ["N", 0.5, 0.3333, 0.13], ["N", 0.6667, 0.6667, 0.13], ["N", 0.8333, 1.0, 0.13], ["N", 0.6667, 0.1667, 0.13], ["N", 0.8333, 0.5, 0.13], ["N", 0.0, 0.8333, 0.13], ["N", 1.0, 0.3333, 0.13], ["Ga", 0.1667, 0.6667, 0.1736], ["Ga", 0.3333, 1.0, 0.1736], ["Ga", 0.1667, 0.1667, 0.1736], ["Ga", 0.3333, 0.5, 0.1736], ["Ga", 0.5, 0.8333, 0.1736], ["Ga", 0.5, 0.3333, 0.1736], ["Ga", 0.6667, 0.6667, 0.1736], ["Ga", 0.8333, 1.0, 0.1736], ["Ga", 0.6667, 0.1667, 0.1736], ["Ga", 0.8333, 0.5, 0.1736], ["Ga", 0.0, 0.8333, 0.1736], ["Ga", 1.0, 0.3333, 0.1736], ["N", 0.0, 0.5, 0.1878], ["N", 0.1667, 0.8333, 0.1878], ["N", 0.0, 0.0, 0.1878], ["N", 0.1667, 0.3333, 0.1878], ["N", 0.3333, 0.6667, 0.1878], ["N", 0.3333, 0.1667, 0.1878], ["N", 0.5, 0.5, 0.1878], ["N", 0.6667, 0.8333, 0.1878], ["N", 0.5, 0.0, 0.1878], ["N", 0.6667, 0.3333, 0.1878], ["N", 0.8333, 0.6667, 0.1878], ["N", 0.8333, 0.1667, 0.1878], ["Ga", 0.0, 0.5, 0.2314], ["Ga", 0.1667, 0.8333, 0.2314], ["Ga", 0.0, 0.0, 0.2314], ["Ga", 0.1667, 0.3333, 0.2314], ["Ga", 0.3333, 0.6667, 0.2314], ["Ga", 0.3333, 0.1667, 0.2314], ["Ga", 0.5, 0.5, 0.2314], ["Ga", 0.6667, 0.8333, 0.2314], ["Ga", 0.5, 0.0, 0.2314], ["Ga", 0.6667, 0.3333, 0.2314], ["Ga", 0.8333, 0.6667, 0.2314], ["Ga", 0.8333, 0.1667, 0.2314], ["N", 0.1667, 0.6667, 0.2457], ["N", 0.3333, 1.0, 0.2457], ["N", 0.1667, 0.1667, 0.2457], ["N", 0.3333, 0.5, 0.2457], ["N", 0.5, 0.8333, 0.2457], ["N", 0.5, 0.3333, 0.2457], ["N", 0.6667, 0.6667, 0.2457], ["N", 0.8333, 1.0, 0.2457], ["N", 0.6667, 0.1667, 0.2457], ["N", 0.8333, 0.5, 0.2457], ["N", 0.0, 0.8333, 0.2457], ["N", 1.0, 0.3333, 0.2457], ["H", 0.3333, 1.0, 0.2684], ["H", 0.1667, 0.1667, 0.2684], ["H", 0.3333, 0.5, 0.2684], ["H", 0.5, 0.8333, 0.2684], ["H", 0.6667, 0.6667, 0.2684], ["H", 0.6667, 0.1667, 0.2684], ["H", 0.8333, 0.5, 0.2684], ["H", 0.0, 0.8333, 0.2684], ["H", 1.0, 0.3333, 0.2684], ["O", 0.3418, 0.7059, 0.665], ["Sc", 0.3991, 0.7544, 0.8763], ["O", 0.68, 0.8277, 0.6663], ["Sc", 0.822, 0.4539, 0.6908], ["O", 0.489, 0.999, 0.7762], ["Sc", 0.4739, 0.3146, 0.6903], ["O", 0.9156, 0.4734, 0.845], ["O", 0.3049, 0.1658, 0.666], ["O", 0.5123, 0.0151, 0.9591], ["O", 0.6338, 0.2573, 0.9027], ["O", 0.9874, 0.1533, 0.7211], ["O", 0.4803, 0.6553, 0.7227], ["Sc", 0.7433, 0.5885, 0.7511], ["O", 0.403, 0.248, 0.7859], ["O", 0.4569, 0.7346, 0.7905], ["O", 0.0568, 0.0841, 0.7925], ["Sc", 0.6404, 0.7243, 0.8045], ["Sc", 0.1493, 0.1909, 0.6888], ["O", 0.917, 0.5437, 0.9019], ["O", 0.3078, 0.3279, 0.7151], ["O", 0.3633, 0.7252, 0.9628], ["Sc", 0.0815, 0.6382, 0.8738], ["O", 0.7786, 0.7584, 0.7227], ["O", 0.6214, 0.313, 0.8426], ["O", 0.454, 0.1529, 0.7167], ["Sc", 0.8943, 0.108, 0.811], ["O", 0.8994, 0.9943, 0.8483], ["O", 0.1704, 0.3075, 0.9595], ["La", 0.2551, 0.5224, 0.9377], ["O", 0.823, 0.6498, 0.9567], ["O", 0.7414, 0.4346, 0.7875], ["O", 0.6048, 0.4443, 0.7235], ["O", 0.5714, 0.0266, 0.6612], ["Sc", 0.1049, 0.6951, 0.7454], ["La", 0.4394, 0.1139, 0.8708], ["Sc", 0.6211, 0.6604, 0.6925], ["O", 0.3521, 0.176, 0.9589], ["O", 0.2347, 0.6348, 0.8499], ["Sc", 0.5607, 0.945, 0.8137], ["O", 0.6082, 0.9857, 0.7228], ["La", 0.3777, 0.9431, 0.6915], ["Sc", 0.1911, 0.168, 0.936], ["O", 0.6455, 0.3288, 0.6664], ["O", 0.2096, 0.3886, 0.8944], ["O", 0.1104, 0.5067, 0.7446], ["O", 0.1683, 0.8412, 0.6648], ["Sc", 0.4083, 0.441, 0.8825], ["O", 0.1446, 0.3341, 0.6651], ["Sc", 0.3415, 0.8617, 0.9386], ["Sc", 0.6767, 0.1493, 0.9356], ["Sc", 0.9707, 0.3074, 0.7439], ["O", 0.8691, 0.2526, 0.7823], ["O", 0.6705, 0.3116, 0.959], ["Sc", 0.0559, 0.9782, 0.8665], ["O", 0.8313, 0.7474, 0.7825], ["O", 0.5692, 0.8121, 0.846], ["O", 0.4616, 0.6404, 0.9001], ["La", 0.9352, 0.9512, 0.7542], ["O", 0.3045, 0.7711, 0.7295], ["O", 0.7344, 0.9323, 0.7895], ["O", 0.0227, 0.0128, 0.9591], ["O", 0.4858, 0.494, 0.667], ["La", 0.9926, 0.254, 0.8792], ["O", 0.1273, 0.7213, 0.7893], ["O", 0.7986, 0.6285, 0.6669], ["O", 0.7762, 0.0713, 0.9024], ["O", 0.9891, 0.0172, 0.6669], ["Sc", 0.7337, 0.4369, 0.8808], ["O", 0.829, 0.1426, 0.9587], ["La", 0.6199, 0.2059, 0.7493], ["O", 0.0353, 0.5095, 0.96], ["O", 0.4478, 0.9371, 0.8984], ["La", 0.2829, 0.9847, 0.7948], ["La", 0.2226, 0.5586, 0.8017], ["O", 0.9105, 0.598, 0.7258], ["Sc", 0.5232, 0.3319, 0.9362], ["O", 0.9813, 0.4907, 0.6667], ["La", 0.2614, 0.5404, 0.6991], ["Sc", 0.7851, 0.3177, 0.818], ["Sc", 0.5605, 0.419, 0.8142], ["La", 0.7678, 0.0592, 0.6875], ["O", 0.225, 0.086, 0.8407], ["O", 0.049, 0.0899, 0.9011], ["O", 0.1068, 0.8862, 0.7372], ["Sc", 0.9907, 0.6404, 0.9412], ["O", 0.8169, 0.2879, 0.7165], ["O", 0.0679, 0.285, 0.831], ["O", 0.213, 0.6925, 0.9083], ["O", 0.5037, 0.4952, 0.9565], ["Sc", 0.4012, 0.3905, 0.7551], ["La", 0.9167, 0.6694, 0.8181], ["Sc", 0.223, 0.2502, 0.8142], ["O", 0.1586, 0.8232, 0.9576], ["O", 0.3938, 0.4024, 0.8387], ["Sc", 0.7305, 0.9109, 0.8747], ["O", 0.7924, 0.8248, 0.9043], ["O", 0.6116, 0.4951, 0.9017], ["Sc", 0.663, 0.6648, 0.932], ["O", 0.2503, 0.3859, 0.7795], ["O", 0.3647, 0.252, 0.9031], ["O", 0.5639, 0.5466, 0.7785], ["O", 0.4011, 0.953, 0.8331], ["La", 0.9805, 0.8137, 0.6903], ["O", 0.693, 0.6109, 0.8334], ["Sc", 0.4887, 0.8163, 0.748], ["O", 0.0519, 0.7952, 0.8602], ["O", 0.7336, 0.1224, 0.8329], ["O", 0.6923, 0.8285, 0.9586], ["Sc", 0.8558, 0.9888, 0.9366]]}, "structure_after_r2scan": {"lattice_angstrom": [[9.567, 5.524, 0.0], [-9.567, 5.524, 0.0], [0.0, 0.0, 44.893]], "sites_fractional": [["Ga", 0.9959, 0.501, 0.6269], ["Ga", 0.1618, 0.8301, 0.6249], ["Ga", 0.9947, 0.0004, 0.6258], ["Ga", 0.1627, 0.3339, 0.6246], ["Ga", 0.3306, 0.6712, 0.6256], ["Ga", 0.3241, 0.1627, 0.6253], ["Ga", 0.492, 0.4965, 0.6261], ["Ga", 0.6588, 0.8272, 0.6258], ["Ga", 0.506, 0.0014, 0.6231], ["Ga", 0.6589, 0.3327, 0.6258], ["Ga", 0.8209, 0.6563, 0.626], ["Ga", 0.8309, 0.17, 0.6145], ["N", 0.1608, 0.6643, 0.6106], ["N", 0.333, 0.999, 0.6115], ["N", 0.1595, 0.165, 0.6103], ["N", 0.3287, 0.5014, 0.6112], ["N", 0.499, 0.8321, 0.6096], ["N", 0.492, 0.3302, 0.611], ["N", 0.6598, 0.6625, 0.6108], ["N", 0.8268, 0.9983, 0.6109], ["N", 0.6652, 0.1726, 0.6086], ["N", 0.8281, 0.4961, 0.6108], ["N", 0.991, 0.8302, 0.6121], ["N", 0.9987, 0.3371, 0.6098], ["Ga", 0.1661, 0.6663, 0.5675], ["Ga", 0.3329, 0.9999, 0.5676], ["Ga", 0.1661, 0.1666, 0.5672], ["Ga", 0.3337, 0.501, 0.5678], ["Ga", 0.4997, 0.8323, 0.5669], ["Ga", 0.4988, 0.3333, 0.5677], ["Ga", 0.6657, 0.6655, 0.5676], ["Ga", 0.8325, 0.9969, 0.5665], ["Ga", 0.6641, 0.168, 0.5654], ["Ga", 0.8329, 0.4996, 0.5677], ["Ga", 0.9984, 0.8321, 0.5681], ["Ga", 0.0029, 0.3371, 0.5661], ["N", 0.0, 0.5, 0.5529], ["N", 0.1667, 0.8333, 0.5529], ["N", 0.0, 0.0, 0.5529], ["N", 0.1667, 0.3333, 0.5529], ["N", 0.3333, 0.6667, 0.5529], ["N", 0.3333, 0.1667, 0.5529], ["N", 0.5, 0.5, 0.5529], ["N", 0.6667, 0.8333, 0.5529], ["N", 0.5, 0.0, 0.5529], ["N", 0.6667, 0.3333, 0.5529], ["N", 0.8333, 0.6667, 0.5529], ["N", 0.8333, 0.1667, 0.5529], ["Ga", 0.0, 0.5, 0.5093], ["Ga", 0.1667, 0.8333, 0.5093], ["Ga", 0.0, 0.0, 0.5093], ["Ga", 0.1667, 0.3333, 0.5093], ["Ga", 0.3333, 0.6667, 0.5093], ["Ga", 0.3333, 0.1667, 0.5093], ["Ga", 0.5, 0.5, 0.5093], ["Ga", 0.6667, 0.8333, 0.5093], ["Ga", 0.5, 0.0, 0.5093], ["Ga", 0.6667, 0.3333, 0.5093], ["Ga", 0.8333, 0.6667, 0.5093], ["Ga", 0.8333, 0.1667, 0.5093], ["N", 0.1667, 0.6667, 0.495], ["N", 0.3333, 1.0, 0.495], ["N", 0.1667, 0.1667, 0.495], ["N", 0.3333, 0.5, 0.495], ["N", 0.5, 0.8333, 0.495], ["N", 0.5, 0.3333, 0.495], ["N", 0.6667, 0.6667, 0.495], ["N", 0.8333, 1.0, 0.495], ["N", 0.6667, 0.1667, 0.495], ["N", 0.8333, 0.5, 0.495], ["N", 0.0, 0.8333, 0.495], ["N", 1.0, 0.3333, 0.495], ["Ga", 0.1667, 0.6667, 0.4514], ["Ga", 0.3333, 1.0, 0.4514], ["Ga", 0.1667, 0.1667, 0.4514], ["Ga", 0.3333, 0.5, 0.4514], ["Ga", 0.5, 0.8333, 0.4514], ["Ga", 0.5, 0.3333, 0.4514], ["Ga", 0.6667, 0.6667, 0.4514], ["Ga", 0.8333, 1.0, 0.4514], ["Ga", 0.6667, 0.1667, 0.4514], ["Ga", 0.8333, 0.5, 0.4514], ["Ga", 0.0, 0.8333, 0.4514], ["Ga", 1.0, 0.3333, 0.4514], ["N", 0.0, 0.5, 0.4372], ["N", 0.1667, 0.8333, 0.4372], ["N", 0.0, 0.0, 0.4372], ["N", 0.1667, 0.3333, 0.4372], ["N", 0.3333, 0.6667, 0.4372], ["N", 0.3333, 0.1667, 0.4372], ["N", 0.5, 0.5, 0.4372], ["N", 0.6667, 0.8333, 0.4372], ["N", 0.5, 0.0, 0.4372], ["N", 0.6667, 0.3333, 0.4372], ["N", 0.8333, 0.6667, 0.4372], ["N", 0.8333, 0.1667, 0.4372], ["Ga", 0.0, 0.5, 0.3936], ["Ga", 0.1667, 0.8333, 0.3936], ["Ga", 0.0, 0.0, 0.3936], ["Ga", 0.1667, 0.3333, 0.3936], ["Ga", 0.3333, 0.6667, 0.3936], ["Ga", 0.3333, 0.1667, 0.3936], ["Ga", 0.5, 0.5, 0.3936], ["Ga", 0.6667, 0.8333, 0.3936], ["Ga", 0.5, 0.0, 0.3936], ["Ga", 0.6667, 0.3333, 0.3936], ["Ga", 0.8333, 0.6667, 0.3936], ["Ga", 0.8333, 0.1667, 0.3936], ["N", 0.1667, 0.6667, 0.3793], ["N", 0.3333, 1.0, 0.3793], ["N", 0.1667, 0.1667, 0.3793], ["N", 0.3333, 0.5, 0.3793], ["N", 0.5, 0.8333, 0.3793], ["N", 0.5, 0.3333, 0.3793], ["N", 0.6667, 0.6667, 0.3793], ["N", 0.8333, 1.0, 0.3793], ["N", 0.6667, 0.1667, 0.3793], ["N", 0.8333, 0.5, 0.3793], ["N", 0.0, 0.8333, 0.3793], ["N", 1.0, 0.3333, 0.3793], ["H", 0.3333, 1.0, 0.3566], ["H", 0.1667, 0.1667, 0.3566], ["H", 0.3333, 0.5, 0.3566], ["H", 0.5, 0.8333, 0.3566], ["H", 0.6667, 0.6667, 0.3566], ["H", 0.6667, 0.1667, 0.3566], ["H", 0.8333, 0.5, 0.3566], ["H", 0.0, 0.8333, 0.3566], ["H", 1.0, 0.3333, 0.3566], ["Ga", 0.0066, 0.4996, 0.0009], ["Ga", 0.169, 0.8347, 0.9999], ["Ga", 0.007, 0.0021, 0.0001], ["Ga", 0.1694, 0.3288, 0.0013], ["Ga", 0.3419, 0.6775, 0.0023], ["Ga", 0.3386, 0.1674, 1.0], ["Ga", 0.5027, 0.4994, 0.9989], ["Ga", 0.6731, 0.8343, 0.9999], ["Ga", 0.5074, 0.0042, 0.0007], ["Ga", 0.6725, 0.3331, 0.0003], ["Ga", 0.8345, 0.6663, 0.9989], ["Ga", 0.8383, 0.1651, 0.0002], ["N", 0.1709, 0.6697, 0.0153], ["N", 0.3372, 0.0, 0.014], ["N", 0.1729, 0.1659, 0.0154], ["N", 0.3369, 0.5033, 0.0133], ["N", 0.5108, 0.8401, 0.0152], ["N", 0.505, 0.335, 0.0142], ["N", 0.6688, 0.665, 0.014], ["N", 0.8393, 0.9998, 0.0147], ["N", 0.6732, 0.1682, 0.015], ["N", 0.8388, 0.5017, 0.0138], ["N", 0.0014, 0.8323, 0.0137], ["N", 0.0038, 0.3321, 0.0145], ["Ga", 0.1669, 0.6674, 0.0581], ["Ga", 0.3337, 0.0, 0.0576], ["Ga", 0.1673, 0.1661, 0.0581], ["Ga", 0.3342, 0.5004, 0.0574], ["Ga", 0.5023, 0.835, 0.0582], ["Ga", 0.5006, 0.3337, 0.0575], ["Ga", 0.667, 0.6663, 0.0574], ["Ga", 0.8341, 0.9999, 0.0577], ["Ga", 0.6676, 0.1669, 0.0579], ["Ga", 0.8338, 0.5005, 0.0574], ["Ga", 0.9998, 0.8331, 0.0573], ["Ga", 0.0001, 0.3329, 0.0579], ["N", 0.0, 0.5, 0.0721], ["N", 0.1667, 0.8333, 0.0721], ["N", 0.0, 0.0, 0.0721], ["N", 0.1667, 0.3333, 0.0721], ["N", 0.3333, 0.6667, 0.0721], ["N", 0.3333, 0.1667, 0.0721], ["N", 0.5, 0.5, 0.0721], ["N", 0.6667, 0.8333, 0.0721], ["N", 0.5, 0.0, 0.0721], ["N", 0.6667, 0.3333, 0.0721], ["N", 0.8333, 0.6667, 0.0721], ["N", 0.8333, 0.1667, 0.0721], ["Ga", 0.0, 0.5, 0.1157], ["Ga", 0.1667, 0.8333, 0.1157], ["Ga", 0.0, 0.0, 0.1157], ["Ga", 0.1667, 0.3333, 0.1157], ["Ga", 0.3333, 0.6667, 0.1157], ["Ga", 0.3333, 0.1667, 0.1157], ["Ga", 0.5, 0.5, 0.1157], ["Ga", 0.6667, 0.8333, 0.1157], ["Ga", 0.5, 0.0, 0.1157], ["Ga", 0.6667, 0.3333, 0.1157], ["Ga", 0.8333, 0.6667, 0.1157], ["Ga", 0.8333, 0.1667, 0.1157], ["N", 0.1667, 0.6667, 0.13], ["N", 0.3333, 1.0, 0.13], ["N", 0.1667, 0.1667, 0.13], ["N", 0.3333, 0.5, 0.13], ["N", 0.5, 0.8333, 0.13], ["N", 0.5, 0.3333, 0.13], ["N", 0.6667, 0.6667, 0.13], ["N", 0.8333, 1.0, 0.13], ["N", 0.6667, 0.1667, 0.13], ["N", 0.8333, 0.5, 0.13], ["N", 0.0, 0.8333, 0.13], ["N", 1.0, 0.3333, 0.13], ["Ga", 0.1667, 0.6667, 0.1736], ["Ga", 0.3333, 1.0, 0.1736], ["Ga", 0.1667, 0.1667, 0.1736], ["Ga", 0.3333, 0.5, 0.1736], ["Ga", 0.5, 0.8333, 0.1736], ["Ga", 0.5, 0.3333, 0.1736], ["Ga", 0.6667, 0.6667, 0.1736], ["Ga", 0.8333, 1.0, 0.1736], ["Ga", 0.6667, 0.1667, 0.1736], ["Ga", 0.8333, 0.5, 0.1736], ["Ga", 0.0, 0.8333, 0.1736], ["Ga", 1.0, 0.3333, 0.1736], ["N", 0.0, 0.5, 0.1878], ["N", 0.1667, 0.8333, 0.1878], ["N", 0.0, 0.0, 0.1878], ["N", 0.1667, 0.3333, 0.1878], ["N", 0.3333, 0.6667, 0.1878], ["N", 0.3333, 0.1667, 0.1878], ["N", 0.5, 0.5, 0.1878], ["N", 0.6667, 0.8333, 0.1878], ["N", 0.5, 0.0, 0.1878], ["N", 0.6667, 0.3333, 0.1878], ["N", 0.8333, 0.6667, 0.1878], ["N", 0.8333, 0.1667, 0.1878], ["Ga", 0.0, 0.5, 0.2314], ["Ga", 0.1667, 0.8333, 0.2314], ["Ga", 0.0, 0.0, 0.2314], ["Ga", 0.1667, 0.3333, 0.2314], ["Ga", 0.3333, 0.6667, 0.2314], ["Ga", 0.3333, 0.1667, 0.2314], ["Ga", 0.5, 0.5, 0.2314], ["Ga", 0.6667, 0.8333, 0.2314], ["Ga", 0.5, 0.0, 0.2314], ["Ga", 0.6667, 0.3333, 0.2314], ["Ga", 0.8333, 0.6667, 0.2314], ["Ga", 0.8333, 0.1667, 0.2314], ["N", 0.1667, 0.6667, 0.2457], ["N", 0.3333, 1.0, 0.2457], ["N", 0.1667, 0.1667, 0.2457], ["N", 0.3333, 0.5, 0.2457], ["N", 0.5, 0.8333, 0.2457], ["N", 0.5, 0.3333, 0.2457], ["N", 0.6667, 0.6667, 0.2457], ["N", 0.8333, 1.0, 0.2457], ["N", 0.6667, 0.1667, 0.2457], ["N", 0.8333, 0.5, 0.2457], ["N", 0.0, 0.8333, 0.2457], ["N", 1.0, 0.3333, 0.2457], ["H", 0.3333, 1.0, 0.2684], ["H", 0.1667, 0.1667, 0.2684], ["H", 0.3333, 0.5, 0.2684], ["H", 0.5, 0.8333, 0.2684], ["H", 0.6667, 0.6667, 0.2684], ["H", 0.6667, 0.1667, 0.2684], ["H", 0.8333, 0.5, 0.2684], ["H", 0.0, 0.8333, 0.2684], ["H", 1.0, 0.3333, 0.2684], ["O", 0.3372, 0.7007, 0.6654], ["Sc", 0.3799, 0.7458, 0.8727], ["O", 0.6738, 0.8242, 0.6666], ["Sc", 0.8175, 0.448, 0.691], ["O", 0.4724, 0.9915, 0.7776], ["Sc", 0.4652, 0.3073, 0.6903], ["O", 0.8922, 0.4556, 0.8457], ["O", 0.2973, 0.16, 0.6659], ["O", 0.511, 0.0141, 0.9592], ["O", 0.6229, 0.252, 0.9033], ["O", 0.9772, 0.145, 0.7214], ["O", 0.4673, 0.6464, 0.7229], ["Sc", 0.7269, 0.5761, 0.7513], ["O", 0.3851, 0.2333, 0.7864], ["O", 0.4404, 0.7222, 0.7905], ["O", 0.0376, 0.0625, 0.7945], ["Sc", 0.6234, 0.7097, 0.8054], ["Sc", 0.1407, 0.1844, 0.6888], ["O", 0.9015, 0.532, 0.9026], ["O", 0.2984, 0.3222, 0.7144], ["O", 0.3624, 0.7183, 0.962], ["Sc", 0.0591, 0.6258, 0.8734], ["O", 0.763, 0.745, 0.7233], ["O", 0.6014, 0.2963, 0.8429], ["O", 0.4395, 0.1427, 0.7165], ["Sc", 0.8778, 0.0956, 0.8116], ["O", 0.8832, 0.9966, 0.8505], ["O", 0.1761, 0.3165, 0.9606], ["La", 0.2373, 0.5186, 0.9358], ["O", 0.8341, 0.6586, 0.9569], ["O", 0.723, 0.4192, 0.7881], ["O", 0.5885, 0.4267, 0.725], ["O", 0.5642, 0.024, 0.6617], ["Sc", 0.0919, 0.6847, 0.7458], ["La", 0.4281, 0.1028, 0.8716], ["Sc", 0.6087, 0.6563, 0.6926], ["O", 0.3462, 0.1795, 0.959], ["O", 0.2054, 0.6051, 0.8509], ["Sc", 0.5437, 0.93, 0.8135], ["O", 0.5975, 0.9762, 0.7242], ["La", 0.368, 0.9347, 0.6915], ["Sc", 0.1889, 0.1775, 0.9343], ["O", 0.6406, 0.3258, 0.6666], ["O", 0.1975, 0.3552, 0.8983], ["O", 0.0974, 0.496, 0.745], ["O", 0.1575, 0.8347, 0.6654], ["Sc", 0.3987, 0.4332, 0.8824], ["O", 0.1392, 0.3298, 0.6651], ["Sc", 0.3446, 0.8587, 0.9382], ["Sc", 0.6775, 0.1538, 0.9362], ["Sc", 0.9573, 0.2967, 0.7444], ["O", 0.8525, 0.2391, 0.7825], ["O", 0.6669, 0.3117, 0.9596], ["Sc", 0.0339, 0.9641, 0.8664], ["O", 0.8113, 0.7334, 0.7831], ["O", 0.5557, 0.7984, 0.8454], ["O", 0.4244, 0.6223, 0.8971], ["La", 0.9157, 0.9391, 0.7552], ["O", 0.2907, 0.7623, 0.7296], ["O", 0.7191, 0.9193, 0.7902], ["O", 0.0221, 0.0208, 0.9593], ["O", 0.4817, 0.4886, 0.6671], ["La", 0.9857, 0.2466, 0.8782], ["O", 0.1119, 0.706, 0.7897], ["O", 0.7957, 0.6234, 0.667], ["O", 0.7745, 0.08, 0.9034], ["O", 0.9826, 0.0109, 0.667], ["Sc", 0.7204, 0.4292, 0.8804], ["O", 0.8281, 0.1437, 0.9594], ["La", 0.6046, 0.1974, 0.7497], ["O", 0.0306, 0.5115, 0.9602], ["O", 0.4489, 0.9249, 0.8977], ["La", 0.2634, 0.9673, 0.7967], ["La", 0.2049, 0.5402, 0.8017], ["O", 0.8963, 0.5872, 0.7265], ["Sc", 0.5185, 0.3285, 0.9362], ["O", 0.9808, 0.4867, 0.6674], ["La", 0.2474, 0.5318, 0.6992], ["Sc", 0.7646, 0.3005, 0.8186], ["Sc", 0.5414, 0.4033, 0.8143], ["La", 0.7571, 0.0532, 0.6886], ["O", 0.2097, 0.0717, 0.8415], ["O", 0.0368, 0.0733, 0.9018], ["O", 0.0888, 0.8733, 0.7391], ["Sc", 0.0003, 0.6476, 0.9396], ["O", 0.8056, 0.2802, 0.7167], ["O", 0.0556, 0.2763, 0.8296], ["O", 0.1884, 0.6946, 0.9087], ["O", 0.5132, 0.4972, 0.9573], ["Sc", 0.3861, 0.3753, 0.7551], ["La", 0.8966, 0.649, 0.8172], ["Sc", 0.208, 0.2346, 0.8139], ["O", 0.1659, 0.8272, 0.9584], ["O", 0.3755, 0.3885, 0.8386], ["Sc", 0.7086, 0.9146, 0.8757], ["O", 0.7731, 0.8241, 0.9038], ["O", 0.6037, 0.4935, 0.902], ["Sc", 0.6743, 0.6635, 0.9336], ["O", 0.2317, 0.3677, 0.7787], ["O", 0.3619, 0.2434, 0.9027], ["O", 0.5454, 0.532, 0.7788], ["O", 0.3794, 0.9233, 0.8352], ["La", 0.97, 0.8082, 0.6915], ["O", 0.674, 0.5927, 0.8339], ["Sc", 0.4731, 0.804, 0.7482], ["O", 0.0234, 0.778, 0.8595], ["O", 0.7137, 0.1063, 0.8337], ["O", 0.6967, 0.8279, 0.9593], ["Sc", 0.8543, 0.9904, 0.9362]]}, "definitions": "The barrier for holes is the channel's valence edge less the insulator's, and that for electrons is the insulator's conduction edge less the channel's. By our own rule, the glass's valence edge passes over one filled level for every 20 anions, which in oxides usually puts it 0.2 to 0.7 eV under the highest, and with nitrogen can put it further. Its conduction edge passes over up to as many empty levels that are spread over fewer than ten atoms.", "run_times": ["r²SCAN and HSE06 on the channel's crystal (4 atoms): 11 s on 16 vCPUs (Intel Xeon).", "melt, quench and vibrations of the glass with PET-MAD, 6 runs (100 atoms): 1,862 to 2,457 s each on 4 vCPUs (AMD EPYC).", "r²SCAN relaxation of the glass in the DFT code, 6 runs (100 atoms): 125 to 607 s each on 16 vCPUs (AMD EPYC, Intel Xeon).", "levels of the glass in the DFT code, once with HSE06 and twice with dielectric-dependent PBE0, 6 runs (100 atoms): 281 to 528 s each on 16 vCPUs (AMD EPYC).", "melt and quench of the insulator on the channel with PET-MAD, 10 runs (277 atoms): 1,142 to 1,616 s each on 16 vCPUs (AMD EPYC).", "r²SCAN relaxation of the stack in the DFT code, 10 runs (367 atoms): 373 to 1,009 s each on 16 vCPUs (AMD EPYC, Intel Xeon)."]}